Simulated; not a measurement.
{"formula": "BiCuOTe", "space_group": "P4/nmm", "property": "band gap", "method": {"name": "HSE06, without phonons or spin–orbit coupling, but for the values that name the coupling", "program": "dft", "known_error": "In our tests on 80 compounds of Cu or Ag, HSE06 missed the measured gap by 0.35 eV on average, and was usually too narrow."}, "notes": ["HSE06's band edges were sought on its k-mesh, at points where the ground state's bands lie at or near their edges, and where its own levels pointed to a narrower gap. So a place that symmetry doesn't fix is usually taken from those bands, and is only rough.", "The change that spin–orbit coupling makes to the gap is from HSE06 made self-consistent with it.", "Coordinates of k are in the reciprocal axes of the conventional cell."], "caution": "Some of these results are doubtful; see the notes after them.", "values": {"band_gap_eV": 0.43, "gap_type": "indirect", "valence_top_at": "near k = (0.33, 0, 0.5)", "conduction_bottom_at": "M", "least_direct_gap_eV": 0.74, "least_direct_gap_at": "Z", "band_gap_with_spin_orbit_eV": 0.2, "least_direct_gap_with_spin_orbit_eV": 0.28}, "measured": ["Measured: band gap 0.4 eV (optical measurement).", "Measured: optical gap 0.4 eV (optical absorption)."], "structure": {"origin_choice": 2, "cell": {"a": 4.026, "c": 9.644}, "sites": [["Bi", "2c", 0.25, 0.25, 0.3741], ["Cu", "2a", 0.75, 0.25, 0], ["O", "2b", 0.75, 0.25, 0.5], ["Te", "2c", 0.25, 0.25, 0.8219]], "relaxed_in": "r²SCAN", "starting_structure": "a calculated one from the Materials Project"}, "ground_state": {"method": "r²SCAN", "program": "dft", "energy_above_hull_meV_per_atom": 24, "band_gap_eV": 0.06, "band_gap_with_spin_orbit_eV": 0.0, "magnetic_order": "none"}, "notes_on_the_results": {"notes": ["In so narrow a gap the coupling may have inverted the bands, which this calculation doesn't check."]}, "run_times": {"this_property": ["HSE06 single point with band energies, 2 runs (8 atoms, 147 k-points, bands at 5 k-points): 49 to 64 s each on 16 vCPUs (AMD EPYC).", "HSE06 single point (8 atoms, 147 k-points): 48 s on 16 vCPUs (AMD EPYC).", "HSE06+SOC single point with band energies, 4 runs (8 atoms, 147 k-points): from 2.9 min (bands at 3 k-points) to 8.4 min (bands at 5 k-points) on 32 vCPUs (AMD EPYC), summing to 22 min.", "Together these used 12 vCPU-hours."]}}